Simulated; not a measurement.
{"formula": "KNbS2", "space_group": "P6_3/mmc", "property": "lattice thermal conductivity", "of": {"temperature_K": 600}, "method": {"name": "the phonons' Boltzmann equation with three-phonon, four-phonon and isotope scattering, and wave-like tunnelling between branches, on forces from r²SCAN", "program": "The DFT code, phono3py 4.13 and FourPhonon 1.3, with our own scripts for the force constants", "known_error": "In our test of r²SCAN near 300 K on 44 crystals that are bonded in three dimensions, it lay typically 13% above single crystals' measured values and 50% above polycrystals', and one in ten was off by a factor of 2."}, "notes": ["The crystal is taken as perfectly ordered, and any mixing of its elements on one kind of site, as in a solid solution, would usually lower the conductivity, and greatly if their masses differ widely.", "The conductivity is a mean over directions, for the perfect lattice as it is at 0 K, whether or not that survives to this temperature.", "The force constants were fitted to the forces in 78 randomly displaced supercells, with Born charges found by perturbation theory with r²SCAN.", "The strongest bonds set the cubic forces' share, which says little of a loosely held atom.", "The carriers' medians are weighted by the heat that each mode carries, and that of the free path needn't be the product of the other two. These medians follow whichever modes still carry the heat, so more scattering can raise them.", "The carriers' speed along a direction is only its part that way, and the figures that name no direction are of the mean.", "Branches are counted from the lowest at each wavevector.", "The phonons' mesh has 1,805 wavevectors, and a listed mode's share of the heat is that of all its equivalent wavevectors together. The modes nearest Γ also stand for the longer waves that the mesh misses, so their shares, and those of the lowest frequencies, depend on the mesh. The four-phonon rates are sampled at random, so the lifetime and share of a mode that is scattered mostly that way can be far off.", "Tunnelling between branches is in the conductivity, and is left out of the shares of the heat and of the medians.", "The grains' walls are taken to scatter every phonon. The values by axis within one grain include tunnelling.", "Wavevectors q are in the reciprocal axes of the conventional cell."], "caution": "Some of these results are doubtful; see the notes after them.", "values": {"conductivity_W_per_m_K": 5.6, "conductivity_by_axis_W_per_m_K": {"a": 7.0, "b": 7.0, "c": 2.8}, "isotopically_pure_conductivity_W_per_m_K": 5.6, "conductivity_in_100_nm_grains_W_per_m_K": 4.3, "conductivity_by_axis_within_one_100_nm_grain_W_per_m_K": {"a": 5.3, "b": 5.3, "c": 2.1}, "frequency_below_which_heat_is_carried_in_100_nm_grains_cm-1": {"50%": 104, "90%": 177}, "percent_of_heat_by_the_lowest_three_branches_in_100_nm_grains": 43, "lattice_thermal_diffusivity_mm2_per_s": 2.8, "isochoric_heat_capacity_MJ_per_m3_K": 1.99, "heat_carriers": {"median_free_path_nm": 19, "median_speed_km_per_s": 2.9, "median_lifetime_ps": 6.4, "percent_of_heat_capacity_that_carries_half_the_heat": 3.1}, "heat_carriers_along_the_best_direction": {"median_speed_km_per_s": 2.3, "median_lifetime_ps": 6.3, "percent_of_heat_capacity_that_carries_half_the_heat": 2.0}, "heat_carriers_along_the_worst_direction": {"median_speed_km_per_s": 1.9, "median_lifetime_ps": 6.7, "percent_of_heat_capacity_that_carries_half_the_heat": 0.72}, "frequency_below_which_heat_is_carried_cm-1": {"50%": 94, "90%": 165}, "percent_of_heat_by_frequency_cm-1": {"0 to 40": 17, "40 to 60": 7, "60 to 80": 14, "80 to 100": 17, "100 to 120": 16, "120 to 140": 12, "140 to 160": 5, "160 to 180": 4, "180 to 200": 2, "over 200": 5}, "percent_of_heat_by_branch": {"1": 13, "2": 14, "3": 22, "4": 12, "5": 12, "6": 6, "7 to 24": 21}, "modes_that_carry_the_most_heat": [{"branch": 3, "at": "q = (1/19, 0, 0)", "equivalent_wavevectors": 6, "frequency_cm-1": 35, "speed_km_per_s": 5.9, "lifetime_ps": 50, "percent_of_heat": 5.4}, {"branch": 2, "at": "q = (1/19, 0, 0)", "equivalent_wavevectors": 6, "frequency_cm-1": 20, "speed_km_per_s": 3.4, "lifetime_ps": 100, "percent_of_heat": 3.6}, {"branch": 2, "at": "q = (1/19, 0, 1/5)", "equivalent_wavevectors": 12, "frequency_cm-1": 28, "speed_km_per_s": 3.8, "lifetime_ps": 28, "percent_of_heat": 2.1}, {"branch": 5, "at": "q = (2/19, 1/19, 1/5)", "equivalent_wavevectors": 24, "frequency_cm-1": 91, "speed_km_per_s": 4.7, "lifetime_ps": 11, "percent_of_heat": 1.7}, {"branch": 3, "at": "q = (2/19, 0, 0)", "equivalent_wavevectors": 6, "frequency_cm-1": 69, "speed_km_per_s": 5.5, "lifetime_ps": 29, "percent_of_heat": 1.7}, {"branch": 4, "at": "q = (2/19, 0, 1/5)", "equivalent_wavevectors": 12, "frequency_cm-1": 72, "speed_km_per_s": 5.5, "lifetime_ps": 12, "percent_of_heat": 1.3}, {"branch": 5, "at": "q = (2/19, 1/19, 0)", "equivalent_wavevectors": 12, "frequency_cm-1": 90, "speed_km_per_s": 4.9, "lifetime_ps": 14, "percent_of_heat": 1.2}, {"branch": 3, "at": "q = (0, 0, 1/5)", "equivalent_wavevectors": 2, "frequency_cm-1": 27, "speed_km_per_s": 6.3, "lifetime_ps": 38, "percent_of_heat": 1.1}], "heat_capacity_weighted_anharmonic_linewidth_percent_of_frequency": 1.7, "cubic_forces_at_classical_thermal_displacements_percent_of_harmonic": 21, "four_phonon_percent_of_heat_carrying_phonons_scattering": 16, "tunnelling_percent_of_conductivity": 2}, "structure": {"cell": {"a": 3.463, "c": 15.542}, "sites": [["K", "2a", 0, 0, 0], ["Nb", "2b", 0, 0, 0.25], ["S", "4f", "1/3", "2/3", 0.1512]], "relaxed_in": "r²SCAN", "starting_structure": "a calculated one from the Materials Project"}, "ground_state": {"method": "r²SCAN", "program": "dft", "energy_above_hull_meV_per_atom": 0, "magnetic_order": "none"}, "notes_on_the_results": {"notes": ["The conductivity would be 24% higher without four-phonon scattering, and 5% lower in the relaxation-time approximation.", "Our own correction for the longest sound waves, which phono3py's mesh samples poorly, gives 7% of the conductivity.", "By the fitted force constants, the lowest optical mode at Γ is 53 cm⁻¹, moving the atoms mostly perpendicular to c, with 62% of its kinetic energy on Nb and 38% on S; and the lowest mode of the waves that double the cell, at A, is 34 cm⁻¹, moving the atoms mostly perpendicular to c, with 51% of its kinetic energy on Nb, 34% on S and 15% on K. Under 40 cm⁻¹ the fit can be off by tens of cm⁻¹, and can hide a weak instability. A mode can be low because its atoms are heavy, so these shares needn't show which atom is held most loosely.", "A separate calculation of its harmonic spectrum, by frozen waves, found no imaginary mode at its own wavevectors.", "The remaining notes are on the crystal's structure and ground state.", "At its size, the gap in r²SCAN is typically 20 to 40% too narrow, by our tests, and can be under half the real one."]}, "run_times": {"this_property": ["Drawing of randomly displaced supercells: 1 s on 4 vCPUs (AMD EPYC).", "r²SCAN single point, 54 runs: from 11 s (24 atoms, 10 k-points) to 22 s (32 atoms, 10 k-points) on 4 vCPUs (AMD EPYC), summing to 14 min.", "r²SCAN single point, 28 runs: from 7 s (40 atoms, 10 k-points) to 16 s (40 atoms, 24 k-points) on 16 vCPUs (AMD EPYC), summing to 4.3 min.", "r²SCAN DFPT permittivity and Born charges with their ground state (8 atoms, 162 k-points, further k-points of its own for the field's response): 13 s on 16 vCPUs (AMD EPYC).", "phono3py and FourPhonon, phonon Boltzmann transport with three-phonon scattering and randomly sampled four-phonon processes, after a fit of force constants to given forces (8 atoms, 1,805 three-phonon q-points): 4.7 min on 16 vCPUs (AMD EPYC).", "Together these used 3.4 vCPU-hours."]}}